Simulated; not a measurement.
{"material": "amorphous Cu₅₉Zr₄₁", "nominal_atomic_percent": {"Cu": 59.0, "Zr": 41.0}, "how_its_cells_were_made": "The learned potential PET-MAD-S 1.6 cooled 6 melts of about 100 atoms (starting temperature 1800 to 1900 K) at 14 to 15 K/ps, with its pressure corrected to DFT's, to 45% of their starting temperature, and then to 300 K in a few ps. VASP, in r²SCAN at one k-point, without spin, then relaxed each glass's atoms and volume at 0 K. So fast a quench leaves more disorder than a real glass has, and the composition may really crystallise or unmix.", "cell": "Number 2 of 6. One cell's values scatter about the glass's.", "atoms_in_the_cell": {"Cu": 60, "Zr": 42}, "structure": {"method": "A learned potential's quench, relaxed in r²SCAN by VASP.", "cubic_cell_side_angstrom": 11.865, "positions_angstrom": {"Cu": [[11.85, 2.21, 6.53], [0.69, 7.25, 8.15], [0.33, 2.53, 9.12], [5.33, 2.01, 7.23], [10.33, 6.47, 9.13], [11.77, 4.74, 10.29], [4.57, 11.86, 8.82], [4.68, 10.76, 6.46], [4.08, 2.72, 5.14], [6.93, 7.87, 2.86], [7.8, 5.55, 3.17], [0.12, 11.63, 6.82], [8.94, 3.29, 3.32], [10.02, 5.03, 2.13], [6.65, 11.03, 10.27], [6.76, 3.86, 10.93], [1.67, 1.61, 4.92], [0.62, 6.75, 5.47], [8.2, 5.62, 9.85], [4.35, 6.73, 0.11], [2.07, 8.11, 0.84], [4.71, 5.23, 5.8], [8.95, 2.99, 0.72], [10.54, 7.53, 6.76], [1.95, 5.54, 11.69], [6.84, 3.66, 1.82], [5.68, 8.57, 11.34], [7.84, 2.53, 7.19], [7.27, 5.71, 5.7], [1.93, 3.1, 10.93], [0.06, 0.06, 9.29], [0.04, 1.28, 11.38], [3.0, 6.08, 1.91], [9.72, 5.43, 11.68], [0.93, 1.34, 2.5], [4.42, 5.16, 10.11], [0.07, 9.06, 2.01], [1.61, 8.72, 3.96], [6.12, 6.79, 9.83], [9.59, 3.34, 5.83], [3.81, 9.5, 4.54], [3.05, 6.68, 4.28], [10.22, 9.65, 0.3], [5.91, 0.86, 5.07], [10.3, 1.5, 2.25], [8.37, 8.09, 4.89], [10.94, 8.42, 4.3], [3.9, 3.88, 7.6], [7.01, 9.52, 6.58], [5.05, 11.4, 1.86], [8.41, 10.12, 8.71], [11.48, 11.54, 1.38], [7.27, 1.77, 9.48], [5.04, 2.19, 2.74], [2.26, 10.84, 5.87], [2.29, 10.46, 2.03], [4.48, 6.48, 7.99], [2.24, 0.73, 10.05], [8.87, 4.92, 7.49], [0.43, 9.21, 6.32]], "Zr": [[5.17, 5.41, 3.2], [9.31, 0.08, 11.05], [0.59, 6.33, 2.78], [9.48, 3.27, 9.94], [7.58, 0.98, 2.41], [2.87, 1.12, 0.76], [4.35, 8.59, 2.18], [11.58, 3.27, 4.03], [9.53, 7.62, 2.02], [7.23, 10.04, 0.96], [2.55, 3.54, 2.96], [9.61, 10.12, 6.17], [11.6, 7.23, 11.36], [2.77, 7.95, 6.62], [0.9, 10.28, 11.42], [6.76, 3.27, 4.81], [0.29, 11.11, 4.11], [11.85, 3.62, 0.88], [9.14, 0.89, 4.94], [2.58, 1.52, 7.35], [9.88, 1.02, 7.95], [8.12, 7.46, 7.79], [2.05, 4.52, 5.74], [5.63, 7.69, 5.39], [4.03, 10.57, 11.23], [6.96, 0.04, 7.49], [6.37, 4.51, 8.18], [11.42, 4.67, 7.35], [2.73, 7.89, 10.06], [2.24, 10.38, 8.5], [4.3, 3.93, 0.63], [8.5, 8.34, 10.73], [10.98, 9.38, 8.94], [3.61, 0.26, 3.89], [4.44, 2.4, 9.9], [9.46, 10.49, 2.94], [2.1, 5.03, 8.94], [7.07, 6.13, 0.53], [6.24, 1.37, 0.08], [6.61, 10.35, 4.07], [5.31, 9.06, 8.63], [9.83, 5.83, 4.81]]}}, "density": {"method": "The volume that VASP's r²SCAN gave after the learned potential's quench.", "known_error": "Against 31 measured amorphous metals it was 3% high on average, and its root-mean-square error in a change was 9%.", "g_per_cm3": 7.6}, "resistivity": {"method": "Calculated by the Kubo–Greenwood formula, in r²SCAN without spin, by our plane-wave PAW DFT code, at 500 eV on a shifted 3×3×3 mesh. The formula's delta function is broadened to a half-width of 0.1 eV at 1/e of its height. The conductivity is averaged over the axes. The structure is VASP's relaxed one, with no thermal motion, so the temperature enters only by the Fermi function. Spin–orbit coupling, localisation beyond the cell, and a real sample's impurities, voids and surfaces are left out.", "known_error": "It narrowly missed our bar on 93 measured amorphous metals with under 40% of Mn, Fe and Co. It was about 10% low on average, and the root-mean-square error of the logarithm was 26% (32% among films), against 53% for one constant. By a split made afterwards, the 71 that are based on transition metals give 21% against 28%, with 83% of clearly different pairs in the right order, where our bar is 85%. All ten that measure over 300 µΩ cm came out at 0.4 to 0.7 of that. Only one of the 93 held nitrogen, and none was a boride or phosphide of an early transition metal.", "at_300_k_microohm_cm": 172.0, "at_other_broadenings_microohm_cm": {"0.05 eV": 171.0, "0.2 eV": 165.0, "0.4 eV": 156.0}, "notes_on_the_results": {"cautions": ["Among the checked alloys that were calculated at 100 to 200 µΩ cm, one constant did as well as this method (22%), so a small difference from another such alloy may not be real."]}}, "density_of_states": {"method": "Our sums over the same levels, in r²SCAN without spin, by our plane-wave PAW DFT code, each broadened by exp(−x²/s²) with s = 0.15 eV, and counting both spins.", "known_error": "It wasn't checked against measurements. A measured Sommerfeld coefficient is larger than the bare one, by the electrons' coupling to vibrations and spins.", "at_the_fermi_level_per_ev_and_atom": 0.75}, "run_times": ["r²SCAN ground state and Kubo–Greenwood sums in our DFT code (102 atoms): 347 s on 16 vCPUs (AMD EPYC)."]}